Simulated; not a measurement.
{"formula": "CaYAgS3", "space_group": "Cmcm", "property": "electric field gradients and quadrupole couplings", "method": {"name": "r²SCAN", "program": "dft", "known_error": "In our tests on 74 crystals, 83 quadrupole couplings of various elements lay typically 10% from the measured ones, and within 25% four times in five, though small ones can be far off."}, "notes": ["The gradients are for atoms at rest. Vzz is the tensor's principal value of largest size. A coupling is the size of eQVzz/h, for the isotope's tabulated quadrupole moment Q (Stone, IAEA, INDC(NDS)-0833, 2021). A site's number counts its element's sites in the structure's order.", "The remaining notes are on the crystal's structure and ground state.", "r²SCAN puts Cu's and Ag's filled d levels too high, so such a compound's gap is typically 0.6 to 1.1 eV too narrow, and can close."], "caution": "Some of these results are doubtful; see the notes after them.", "structure": {"cell": {"a": 3.939, "b": 12.929, "c": 10.362}, "sites": [["Ag", "4c", 0, 0.4788, 0.25], ["Ca", "4c", 0, 0.7569, 0.25], ["Y", "4a", 0, 0, 0], ["S", "4c", 0, 0.0999, 0.25], ["S", "8f", 0, 0.3588, 0.0637]], "relaxed_in": "r²SCAN", "starting_structure": "a calculated one from the Alexandria database"}, "values": {"sites": {"Ag": {"Vzz_1e21_V_per_m2": 4.42, "asymmetry": 0.1}, "Ca": {"Vzz_1e21_V_per_m2": -1.57, "asymmetry": 0.89, "isotope": "43Ca", "quadrupole_coupling_size_MHz": 1.55, "highest_NQR_line_MHz": 0.305}, "Y": {"Vzz_1e21_V_per_m2": 5.15, "asymmetry": 0.15}, "S1": {"Vzz_1e21_V_per_m2": -3.53, "asymmetry": 0.03, "Vzz_axis": "along c", "isotope": "33S", "quadrupole_coupling_size_MHz": 5.93, "highest_NQR_line_MHz": 2.96}, "S2": {"Vzz_1e21_V_per_m2": 4.91, "asymmetry": 0.1, "Vzz_axis": "towards a neighbouring Ag", "isotope": "33S", "quadrupole_coupling_size_MHz": 8.24, "highest_NQR_line_MHz": 4.13}}}, "ground_state": {"method": "r²SCAN", "program": "dft", "energy_above_hull_meV_per_atom": 87, "magnetic_order": "none"}, "notes_on_the_results": {"notes": ["By Löwdin's projections, S1's p orbital along the axis of Vzz holds 1.67 electrons, and the two across it 1.63 each on average; S2's p orbital along the axis of Vzz holds 1.58 electrons, and the two across it 1.65 each on average. These counts move charge from anions to cations, so they compare only between sites with like neighbours, and to about 0.03 electron. In our tests an imbalance of under 0.2 electron followed the gradient poorly.", "Where the asymmetry is near 1, Vzz's sign and axis say little."]}, "run_times": {"this_property": ["r²SCAN single point with electric field gradients (12 atoms, 180 k-points): 18 s on 4 vCPUs (Intel Xeon).", "r²SCAN single point (12 atoms, 180 k-points): 31 s on 4 vCPUs (Intel Xeon).", "Together these used 3.3 vCPU-minutes."]}}